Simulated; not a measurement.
{"formula": "Sr2CoCuN", "space_group": "P4/mmm", "property": "magnetic ordering temperature, exchange couplings and magnons", "method": {"name": "r²SCAN linear response, with a classical Monte Carlo", "program": "The DFT code and UppASD 6.0.2"}, "notes": ["The spins are turned slightly, with all the electrons free to relax, and the energy is mapped on E = −Σ J e·e over pairs of unit vectors, so a positive J favours parallel spins.", "The Curie–Weiss temperature is much rougher than an ordering temperature, and can have the wrong sign where couplings compete.", "A coupling's neighbours are the number of such pairs that an atom of its first site has, on average.", "The remaining notes are on the crystal's structure and ground state.", "r²SCAN can give a metal moments that are too large, or that the real one lacks, and can choose the wrong order.", "r²SCAN puts the magnetic metals Cr, Fe and Co too low in energy beside many of their compounds, so this crystal's energy above the hull may be too high."], "caution": "Some of these results are doubtful; see the notes after them.", "values": {"neel_temperature_K": 286, "mean_field_temperature_K": 823, "curie_weiss_temperature_K": -688, "model_keeps_the_order": true, "magnon_bandwidth_meV": 580, "fastest_magnon_speed_km_per_s": 290, "mean_spins_with_what_they_induce_μB": {"Co": 0.84}, "chief_couplings": [{"pair": "Co–Co", "distance_Å": 3.55, "neighbours": 2, "spins": "opposed", "J_meV": -98.4}, {"pair": "Co–Co", "distance_Å": 5.36, "neighbours": 4, "spins": "parallel", "J_meV": 1.5}, {"pair": "Co–Co", "distance_Å": 6.43, "neighbours": 8, "spins": "opposed", "J_meV": -0.8}, {"pair": "Co–Co", "distance_Å": 7.11, "neighbours": 2, "spins": "parallel", "J_meV": 4.2}, {"pair": "Co–Co", "distance_Å": 8.37, "neighbours": 8, "spins": "opposed", "J_meV": 1.2}]}, "structure": {"cell": {"a": 5.358, "c": 3.553}, "sites": [["Sr", "2e", 0, 0.5, 0.5], ["Co", "1a", 0, 0, 0], ["Cu", "1c", 0.5, 0.5, 0], ["N", "1b", 0, 0, 0.5]], "relaxed_in": "r²SCAN", "starting_structure": "a calculated one from the Alexandria database"}, "ground_state": {"method": "r²SCAN", "program": "dft", "energy_above_hull_meV_per_atom": 105, "magnetic_order": "antiferromagnetic"}, "notes_on_the_results": {"notes": ["In this calculation it is a metal.", "All of one atom's couplings add up to: Co +213 meV. In such a sum each counts as positive where it favours this order. The model fades them out between 12 and 24 Å, and each sum is of the faded ones, though the chief couplings are given whole. In the model, parallel spins lie 195 meV per spin above this order, with the structure held.", "In the model this order is stable against every small turn, so no spiral, canting or other order lies lower.", "Moments this small change their size as they turn, which the model leaves out, so the temperatures may be wrong by a factor of two or more.", "The magnons are from linear spin-wave theory without anisotropy. The long waves' speed in the slowest direction couldn't be settled. The higher magnons would be broadened by the electrons' spin flips. The model holds these small moments at a fixed size, so its magnons may be far off.", "The response is on a k-mesh of 567 points, with a smearing of 0.1 eV.", "A metal's distant couplings converge slowly. In our test on 142 metals of up to 16 atoms, by the force theorem, a k-mesh 1.5 times as fine, with the couplings faded out by 36 Å, changed the mean-field temperature by a median 1%. It changed those stiffnesses and magnon speeds that we would give as values by a median 3%, and one in ten by over 14%, and it reversed the order's stability against small turns in 9 of the metals."]}, "run_times": {"this_property": ["r²SCAN single point (10 atoms, 72 k-points, spin-polarised, light settings): 10 s on 4 vCPUs (AMD EPYC).", "r²SCAN single point with exchange couplings (10 atoms, 567 k-points, spin-polarised): 5.7 min on 8 vCPUs (Intel Xeon).", "UppASD, classical Heisenberg Monte Carlo temperature scan with the model's ground state and spin waves (2 spins and 584 couplings per cell, supercells of some thousands of spins): 6.5 min on 2 vCPUs (AMD EPYC).", "Together these used 59 vCPU-minutes."]}}